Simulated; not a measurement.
{"film": "amorphous In–Zn oxide (In:Zn = 1:2)", "defect": "an oxygen vacancy", "method": "Plane-wave PAW DFT in VASP 6.6.1, with the potentials In_d, Ga_d_GW, Zn, O and H, at 450 eV, in a periodic amorphous cell of about 72 metal atoms, made self-consistent at the one k-point (¼, ¼, ¼). Each run begins with a rough one in PBEsol, which in a charged cell gives a BRMIX warning, as it starts from neutral atoms. Every run is a single point at a structure that r²SCAN relaxed in our DFT code, in a cell that a learned potential had quenched. A defect's structure is a minimum from a search about one site. It needn't be the lowest there, nor its charge the stable one. The cell has one defect for about 100 O, and a uniform background cancels any charge. Its O are matched to the perfect film's by the least movement, which also names any vacant site, and a distance from the defect is from the nearest of that site and its H. r²SCAN and LAK are meta-GGAs, and HSE06 is a screened hybrid. A quadrupole coupling, as NMR sees it, is C_Q = eQV_zz/h, where V_zz is the largest principal value in size of the electric field gradient at the nucleus, with the atoms at rest and no spin. η is that tensor's asymmetry, from 0 to 1, and near 1 the sign of C_Q means little. Q is 2.85783 for ²H, −25.58 for ¹⁷O, 772 for ¹¹⁵In, 107 for ⁷¹Ga and 122 for ⁶⁷Zn, in mb (Pyykkö, Mol. Phys. 116, 1328, 2018), the last good to 8%. The cores are frozen, so their polarisation is left out. The atoms described are any H, any hydroxyl's O, the nearest metal to any H on metal and, where electrons are trapped, the nearby metal or pair of metals whose spheres gain most s electrons in r²SCAN. Beside an H, those must also match the metals that hold the electrons in our DFT code. If that leaves no O or no metal, the most changed one is added, which is that within 4 Å whose 1s level the defect moves most, up or down. In, Ga and Zn count as bonded to O within 2.65, 2.35 and 2.5 Å, and to H within 2.45, 2.2 and 2.25, and H to O within 1.3.", "film's_making": "The film is modelled by 7 cubic, periodic and stoichiometric cells of 156 atoms, with no surface and no hydrogen of their own. A learned potential cooled each from a melt, at 10 K/ps from 1,900 to 700 K, at no pressure. 1 more of this film's cells was dropped for beginning to crystallise. r²SCAN relaxed the cells to zero pressure, though a cube keeps a shear stress of about 1 GPa, and aged them: it put a vacancy (neutral, and +2) or a proton at each O, or a hydride beside each metal atom, relaxed, undid that and relaxed again, and kept any form that was over 0.04 eV lower with no O–O or metal–metal bond. A wider search can still find lower ones. A sputtered or ALD film isn't made so, and its structure may differ.", "known_errors": "Against PySCF's r²SCAN with all electrons in 11 small molecules, the gradients at In, Ga and Zn were on average 10 to 12% too small with the usual potentials, and 2 to 4% with semicore ones, which free the next s and p shells. With either they were about 4% too small at O, and 3% too large at H. In four cells of amorphous InGaZnO₄, semicore potentials raised In's by 10%, Ga's by 9% and Zn's by 4%. No value here is corrected for that. In five defects' cells with the usual potentials, a cutoff of 600 eV or four k-points moved an element's in r²SCAN by under 1% on average. No larger cell was tried, and no second code has repeated a film.", "lab_check": "Against seven measured couplings of Zn, Ga and O in crystalline oxides and hydroxides, r²SCAN's median miss was 20%, which misses our bar of 15%, LAK's 20% and HSE06's 18%. r²SCAN's were 20 to 26% too small at three Ga, 43% at the one Zn, and up to 17% too large at three O. With semicore potentials, which we tried afterwards, its median miss was 18%. We found none at In or H, or in a film.", "series": "Quadrupole couplings: oxygen vacancies in amorphous In–Zn oxide (In:Zn = 1:2)", "cell": {"name": "cell 1, site 154", "atoms_with_no_defect": "In24 Zn48 O84", "side_Å": 12.46, "film's_density_g/cm³": 6.17}, "charge": "+2", "metals_about_the_vacant_site_in_the_perfect_film": "In3Zn2", "atoms_within_4_Å_of_the_defect_or_described_below,_by_their_numbers_in_this_cell,_xyz_in_Å": "the vacant site: 0.00 0.00 0.00; O 142: -1.85 -0.19 1.02; Zn 35: -0.43 0.75 -2.01; O 83: -0.43 -1.32 -1.86; In 8: 1.74 1.44 0.67; In 23: -0.26 -0.76 2.26; Zn 48: -2.07 -1.00 -0.72; O 127: 1.31 1.51 -1.39; In 2: 1.58 -1.67 -1.26; O 91: 2.72 -0.28 -0.14; O 147: 1.34 -1.86 1.54; O 94: 0.99 0.93 2.64; O 140: -1.29 2.41 -1.26; O 131: 0.42 3.19 0.91; Zn 58: -1.71 2.82 0.68; O 152: -2.87 0.17 -2.27; Zn 68: 3.28 0.74 -1.80; In 11: 0.56 3.58 -1.26; Zn 40: 0.55 -3.63 1.13; Zn 69: -0.10 2.58 2.89; O 130: 1.03 -3.67 -0.73; O 79: 2.29 -0.84 -3.10", "nuclei": [{"nucleus": "¹⁷O of atom 83", "is": "the most changed O within 4 Å", "neighbours_(and_how_many_O_each_metal_has)": "Zn at 2.02 Å (4 O), Zn at 2.06 Å (4 O), Zn at 2.08 Å (4 O), In at 2.13 Å (5 O)", "from_the_defect_Å": 2.32, "in_the_perfect_film": "Zn at 1.90 Å (4 O), Zn at 2.01 Å (5 O), In at 2.10 Å (5 O)", "moved_from_there_Å": 0.37, "in_the_perfect_film_in_r²SCAN": {"C_Q_MHz": 3.56, "η": 0.51}, "C_Q_MHz": {"r²SCAN": 3.48, "LAK": 3.28, "HSE06": 3.64}, "η": {"r²SCAN": 0.49, "LAK": 0.58, "HSE06": 0.41}}, {"nucleus": "¹¹⁵In of atom 8", "is": "the most changed metal within 4 Å", "neighbours": "O at 2.06, 2.11, 2.14, 2.17 and 2.20 Å; nearest metal Zn at 2.99 Å", "from_the_defect_Å": 2.36, "in_the_perfect_film": "O at 2.10, 2.15, 2.17, 2.22, 2.25 and 2.26 Å; nearest metal Zn at 3.01 Å", "moved_from_there_Å": 0.14, "in_the_perfect_film_in_r²SCAN": {"C_Q_MHz": -151, "η": 0.69}, "C_Q_MHz": {"r²SCAN": 232, "LAK": 230, "HSE06": 244}, "η": {"r²SCAN": 0.84, "LAK": 0.84, "HSE06": 0.86}}], "other_atoms_within_4_Å": {"columns": "the atom (and its neighbours), its distance from the defect in Å, C_Q in MHz in the perfect film in r²SCAN, the same here in r²SCAN, LAK and HSE06, and η here in r²SCAN", "rows": ["O 142 (In2Zn, was In3Zn) 2.12 2.39 4.43 4.11 4.70 0.59", "Zn 35 (4 O) 2.19 -17.0 -12.1 -12.5 -12.5 0.98", "In 23 (4 O, was 5 O) 2.40 211 179 178 192 0.99", "Zn 48 (4 O, was 5 O) 2.41 22.1 20.0 20.5 20.5 0.69", "O 127 (In2Zn2) 2.43 1.78 -1.58 1.54 -1.69 0.92", "In 2 (5 O) 2.62 -250 214 211 226 0.74", "O 91 (In3Zn) 2.74 1.66 1.55 1.40 1.72 0.52", "O 147 (InZn2, was In2Zn2) 2.76 -1.67 -2.65 -2.53 -2.82 0.82", "O 94 (In3Zn) 2.97 2.43 1.49 1.49 1.49 0.14", "O 140 (In2Zn2) 3.01 1.95 1.60 1.38 1.78 0.66", "O 131 (In2Zn3) 3.35 2.46 2.10 1.97 2.23 0.60", "Zn 58 (5 O) 3.36 15.6 17.1 17.5 17.1 0.23", "O 152 (InZn3) 3.67 2.53 2.18 2.11 2.27 0.88", "Zn 68 (5 O) 3.81 -29.0 -30.0 -30.6 -30.9 0.93", "In 11 (6 O) 3.83 47 66 66 70 0.26", "Zn 40 (4 O) 3.84 29.5 31.4 32.0 31.6 0.23", "Zn 69 (4 O) 3.88 21.8 23.5 24.1 24.0 0.38", "O 130 (InZn3) 3.88 -2.67 -3.11 -2.99 -3.24 0.15", "O 79 (InZn3) 3.94 2.00 2.18 1.97 2.33 0.86"]}, "run_times": ["r²SCAN ground state, with core levels and field gradients, in VASP, 2 runs (155 to 156 atoms): 474 to 585 s each on 16 vCPUs (AMD EPYC).", "LAK ground state, with core levels and field gradients, in VASP (155 atoms): 594 s on 16 vCPUs (AMD EPYC).", "HSE06 ground state, with core levels and field gradients, in VASP (155 atoms): 2,585 s on 16 vCPUs (Intel Xeon)."]}